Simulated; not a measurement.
{"formula": "Zr2V2GeSi", "space_group": "P4mm", "property": "relaxed structure and formation energy", "method": {"name": "r²SCAN", "program": "dft", "known_error": "On magnetic metals in our tests, it missed measured formation enthalpies by 0.08 eV per atom and volumes by 2% on average. Its competing phases and elements may have used one too. Put on one zero, their energies agreed within 0.13 meV per atom in nine of ten, but about one magnetic run in fifty ended in another state."}, "notes": ["A learned potential took the relaxation's first steps, and DFT finished it. No distortion of lower symmetry was looked for, except any that an order of spins or orbitals brings, so the crystal may be unstable against one.", "The hull is built from a list of measured and predicted phases of these elements, in the same method. Most of those were relaxed by a learned potential and then loosely by DFT, which in a few left the potential's cell as it was.", "In our tests the cohesive energies of 22 transition metals missed by 0.4 eV per atom on average, and a compound carries its elements' errors in proportion.", "The states at the Fermi level are averaged over about 0.1 eV.", "A label such as Zr1 counts that element's sites, in the structure's order.", "Our list of phases has no other structure of this formula, so none was compared."], "caution": "Some of these results are doubtful; see the notes after them.", "values": {"formation_energy_eV_per_atom": -0.783, "energy_above_hull_meV_per_atom": 0, "cohesive_energy_eV_per_atom": 5.66, "band_gap_eV": 0.0, "states_at_fermi_level_per_eV_per_atom": 0.43, "unenhanced_sommerfeld_coefficient_mJ_per_K2_per_mol_of_atoms": 1.01, "density_g_per_cm3": 6.4, "volume_Å3_per_atom": 16.65, "magnetic_order": "antiferromagnetic", "kind_of_order_is_decided_in_this_method": false, "net_moment_μB_per_formula_unit": 0.0, "dimensions_of_bonding": 3, "is_polar": true, "nearest_neighbours_Å": {"V–Si": 2.56, "V–Ge": 2.6, "Zr–Si": 2.74, "Zr–Ge": 2.75}, "neighbours": {"Zr1": "4 Si at 2.74 Å, 1 Ge at 2.88 Å, 4 V at 3.17 Å and 8 Zr (4 at 3.32 and 4 at 3.70 Å)", "Zr2": "4 Ge at 2.75 Å, 1 Si at 2.85 Å, 4 V at 3.26 Å and 8 Zr (4 at 3.32 and 4 at 3.70 Å)", "V": "2 Si at 2.56 Å, 2 Ge at 2.60 Å, 4 V at 2.62 Å and 4 Zr (2 at 3.17 and 2 at 3.26 Å)", "Ge": "4 V at 2.60 Å and 5 Zr (4 at 2.75 and 1 at 2.88 Å)", "Si": "4 V at 2.56 Å and 5 Zr (4 at 2.74 and 1 at 2.85 Å)"}, "shortest_distances_of_other_pairs_Å": {"Ge–Ge": 3.7, "Si–Si": 3.7}, "lowest_mixture_of_other_formulas": [{"formula": "ZrVGe", "space_group": "I4/mmm", "share_of_atoms": 0.5, "formation_energy_eV_per_atom": -0.755, "structure_is_from": "the Materials Project"}, {"formula": "ZrVSi", "space_group": "P4/nmm", "share_of_atoms": 0.5, "formation_energy_eV_per_atom": -0.81, "structure_is_from": "the Materials Project"}], "energy_above_that_mixture_meV_per_atom": 0}, "structure": {"cell": {"a": 3.702, "c": 7.288}, "sites": [["Zr", "1a", 0, 0, 0], ["Zr", "1b", 0.5, 0.5, 0.2794], ["V", "2c", 0.5, 0, 0.6468], ["Ge", "1a", 0, 0, 0.3957], ["Si", "1b", 0.5, 0.5, 0.889]], "relaxed_in": "r²SCAN", "before_relaxation": {"source": "a calculated one from the Open Quantum Materials Database", "space_group": "P4mm", "cell": {"a": 3.701, "c": 7.297}, "sites": [["Zr", "1a", 0, 0, 0], ["Zr", "1b", 0.5, 0.5, 0.2801], ["V", "2c", 0.5, 0, 0.6475], ["Ge", "1a", 0, 0, 0.3973], ["Si", "1b", 0.5, 0.5, 0.8889]]}}, "notes_on_the_results": {"notes": ["The formation energy is relative to ω-Zr (lower in r²SCAN than its usual form), bcc V, diamond Ge and diamond Si.", "The relaxed crystal is itself among the listed phases, one from OQMD.", "The magnetic order is undecided, since the lowest states are too close to rank with confidence. Only some starts reach its moments, and DFT often gives such a metal moments that the real one lacks, so this one's may not be real."]}, "run_times": {"relaxation_and_ground_state": ["The learned potential PET-OMat, first guess at the structure, which DFT may not use (6 atoms): 10 s on 4 vCPUs (AMD EPYC).", "r²SCAN single point, 15 runs: from 7 s (6 atoms, 300 k-points, light settings) to 53 s (12 atoms, 200 k-points, spin-polarised, light settings) on 4 vCPUs (AMD EPYC), summing to 5.0 min.", "r²SCAN single point, 2 runs (12 atoms, spin-polarised): 16 s (192 k-points, light settings) and 37 s (484 k-points) on 16 vCPUs (AMD EPYC).", "r²SCAN relaxation, 5 runs (spin-polarised): from 10 s (6 atoms, 384 k-points, 5 steps) to 26 s (12 atoms, 196 k-points, 5 steps) on 16 vCPUs (AMD EPYC), summing to 76 s.", "r²SCAN single point with band energies (12 atoms, 484 k-points, bands at 123 k-points, spin-polarised): 48 s on 16 vCPUs (AMD EPYC).", "Together these used 68 vCPU-minutes."]}}